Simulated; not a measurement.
{"kind": "the pinning of a ferroelectric domain wall by a point defect", "material": "Hf₀.₅Zr₀.₅O₂ (ordered, in planes that alternate along c)", "phase": "the polar orthorhombic phase (Pca2₁), with its long axis a, its polar and spacer layers of oxygen stacked along b, and its polar axis c. Its non-polar parent is taken as the cubic fluorite", "condition": "on its own relaxed lattice", "wall": "180° wall on (010), with the tetragonal pattern reversed and the polar layers in register, which is locally Pbca", "domains": "B is A under the operation (a,b,−c) about a cation's site of the cubic fluorite. The tetragonal pattern is the oxygen columns' alternating shift along a.", "route": "As the wall moves, the threefold oxygens pass through the cations' plane, into the next tetrahedron along c. A layer that is half switched shears towards the monoclinic phase, and isn't counted as a form of this wall.", "defect": "Sm in place of Hf, with a charge of −1", "site": "at (0, 0, 0) of the non-polar parent's cell", "method": "Plane-wave PAW DFT at 0 K, with no applied field and no zero-point energy, in our DFT code, whose builds are named with the runs below. The main method is r²SCAN+rVV10, on whose forces the structures were relaxed. The periodic cell has 168 sites and two walls, and is 35 Å long. Its vectors are held at the clean cell's, midway through a step. The defect repeats every 7.3 Å along the wall, one to 53 Å², and every energy is for that area. A uniform background balances its charge, with no correction. Its images make a charged sheet, whose field can attract a wall that is more polarisable than a domain. One wall was put at 4 places, 5.0 Å apart. At each, the defect began on its own site, wherever the switching had carried that, and its diffusion wasn't searched. Deep in a domain the defect lies 11.3 Å or more from either wall. Each time DFT relaxed it, the learned potential PET-MAD then relaxed 11 shaken copies, and DFT tried the lowest other forms that it found, and those from the wall's other places, if any. PET-MAD also relaxed up to 10 starts each time with one nearby oxygen moved by about 1 Å. DFT tried up to three low forms from those, and any like forms from the other places, short of a hop, which lowered none of the structures. A wall's stated distance leaves out any slide or lean of under a fifth of a step. At its lowest place, the host's moves and any empty site count from a clean cell whose wall lies only about there, which can shift them by 0.1 Å or more. A climbing elastic band joins each place to the next. It began on the clean wall's path, and on another too where PET-MAD found a lower one from other orders of the moving rows. The values in r²SCAN, PBEsol, LDA and HSE06 are single points on the main method's structures, stretched to each one's own lattice, which tend to agree better than separate relaxations would. Our DFT code's energies are on a shifted 2×2×1 k-mesh, at a cutoff of 540 eV (510 in HSE06). Its search for lower electronic states was on for each of those points, which were closed shells, without spin. Sm's 4f shell is held in the core, as in a 3+ ion.", "numerical_checks": "For 55 cases in AlN, GaN and ZnO, a cell of 1.5 or 2 times the area, with longer columns, changed 54 bindings by 0.012 eV on average (7% of their mean size, and 0.15 eV at most, though some under 0.04 eV rose by half or more), and one by 0.22 eV, or 46% (GaN's N vacancy with a charge of +3, which took another form in the wider cell). But the barrier through the defect, less the clean wall's, fell in 46 of the 47 that have one, on average by about 100% of its mean size, and in nine enough to change its sign. For three defects in PbTiO₃, at 2.25 times the area, those two changes were 27% and 87%. For six at HfO₂'s Pbca wall, at twice the area, they were 7% and 104%, and for a charged vacancy the second changed sign. At another of HfO₂'s (010) walls three bindings fell by 8 to 38%, most for a charged vacancy that had held the wall partway through a step. So barriers, and such bindings, hold only for the cell that is named. Other walls of fluorites, and the niobates, hadn't been compared so. In 16 cases VASP's bindings on the same structures differed by 4% on average. Three times as many shaken copies changed none of 15 defects in AlN, HfO₂ and PbTiO₃ by over 1 meV, but shakes can miss a lower form altogether. Only fluorites can have had such starts, and the method says if they did. ", "series": ["The 180° wall on (010), with the tetragonal pattern reversed and the polar layers in register, which is locally Pbca, moving so that the threefold oxygens pass through the cations' plane, into the next tetrahedron along c, in Hf₀.₅Zr₀.₅O₂ (ordered, in planes that alternate along c), on its own relaxed lattice, with a defect at (0, 0, 0) of the non-polar parent's cell, in a supercell of 168 sites, changing the defect", "The 180° wall on (010), with the tetragonal pattern reversed and the polar layers in register, which is locally Pbca, moving so that the threefold oxygens pass through the cations' plane, into the next tetrahedron along c, with Sm in place of a cation, with a charge of −1, at (0, 0, 0) of the non-polar parent's cell, in a supercell of 168 sites, changing the crystal"], "lab_check": "No measured wall energy, barrier or binding energy was found for HfO₂ or ZrO₂, so these values are unchecked. Of the first twelve 180° walls calculated in Hf₀.₅Zr₀.₅O₂, the main method's lowest is the one that is locally Pbca, which is the one that has been imaged (PMC8814215). That is a weak test, since earlier calculations agree. A preprint's line scans find more La at two of HfO₂'s walls than in the domains (arXiv:2603.15041), and our mark, set beforehand, was that La paired with a vacancy binds by over 0.05 eV at more than half of the walls. It does so at four of the six that were calculated, one of them by only 0.07 eV, and the other two give no binding, since the vacancy hops. That too is weak, as it tests only a sign, and our rule for telling a hop was settled after those runs.", "frame": "The wall lies in the xy plane, with the domain A above it and B below, and a step moves it upwards, so that B grows. From the non-polar parent, A's cations are shifted against its anions towards +x, and B's towards −x, and at a 90° wall both towards +z as well. A row is a line of atoms along x.", "meanings": "The binding energy is how far the lowest of the wall's places lies below the defect deep in the domain that it prefers. It's about zero or negative for a defect that repels the wall. The highest climb is the largest rise from any place to a later one as the wall passes, where steps beyond those calculated are taken to have the clean barrier.", "binding_energy_eV": {"r²SCAN+rVV10": 0.057, "r²SCAN": 0.059, "PBEsol": 0.054, "LDA": 0.05, "HSE06": 0.063}, "energy_deep_in_B_less_that_deep_in_A_eV": {"r²SCAN+rVV10": 0.0, "r²SCAN": 0.0, "PBEsol": 0.0, "LDA": 0.001, "HSE06": 0.0}, "clean_wall's_barrier_eV": {"r²SCAN+rVV10": 0.743, "r²SCAN": 0.774, "PBEsol": 0.729, "LDA": 0.766, "HSE06": 0.849}, "barrier_of_the_step_through_the_defect_upwards_and_downwards_eV": {"r²SCAN+rVV10": [0.853, 0.788], "r²SCAN": [0.904, 0.848], "PBEsol": [0.834, 0.773], "LDA": [0.84, 0.773], "HSE06": [0.982, 0.934]}, "highest_climb_to_pass_the_defect_upwards_and_downwards_eV": {"r²SCAN+rVV10": [0.882, 0.825], "r²SCAN": [0.909, 0.849], "PBEsol": [0.863, 0.809], "LDA": [0.905, 0.855], "HSE06": [0.983, 0.934]}, "agreement": "The methods agree on the sign of the defect's binding energy to the wall, and span 21% of the largest value. The methods agree on the sign of the barrier of the step through the defect, as the mean of its two directions, less the clean wall's, and span 63% of the largest value. The methods agree on the sign of the highest climb to pass the defect, in the harder direction, less the clean wall's barrier, and span 4% of the largest value.", "as_the_wall_passes": {"states": ["defect deep in A", "wall 8.8 Å below the defect", "top of band 1", "wall 3.8 Å below the defect", "top of band 2", "wall 1.2 Å above the defect", "top of band 3", "wall 6.3 Å above the defect", "defect deep in B"], "energies_eV": {"r²SCAN+rVV10": [0.0, -0.006, 0.666, -0.057, 0.796, 0.008, 0.825, 0.004, 0.0], "r²SCAN": [0.0, -0.007, 0.697, -0.059, 0.844, -0.004, 0.849, 0.004, 0.0], "PBEsol": [0.0, -0.005, 0.661, -0.054, 0.78, 0.007, 0.81, 0.004, 0.0], "LDA": [0.0, -0.004, 0.698, -0.05, 0.79, 0.017, 0.855, 0.004, 0.001], "HSE06": [0.0, -0.007, 0.772, -0.063, 0.919, -0.015, 0.92, 0.005, 0.0]}}, "in_r²SCAN+rVV10": {"clean_wall_energy_mJ_per_m2": -31, "single_domain": {"lattice_Å": {"a": 5.251, "b": 5.039, "c": 5.063}, "change_of_polarisation_as_the_wall_passes_by_Berry_phases_µC_per_cm2": 134.4}, "deep_in_A": {"Sm in place of Hf": {"distances_to_the_nearest_counter_ions_Å": [2.2, 2.27, 2.32, 2.34, 2.35, 2.35, 2.4, 3.13], "Bader_charge": 2.2}, "furthest_move_of_a_host_atom": "O, by 0.25 Å"}, "deep_in_B": {"Sm in place of Hf": {"distances_to_the_nearest_counter_ions_Å": [2.2, 2.27, 2.32, 2.34, 2.35, 2.35, 2.4, 3.13], "Bader_charge": 2.2}, "furthest_move_of_a_host_atom": "O, by 0.25 Å"}, "at_the_lowest_of_the_wall's_places": {"Sm in place of Hf": {"distances_to_the_nearest_counter_ions_Å": [2.2, 2.27, 2.31, 2.35, 2.35, 2.36, 2.4, 3.18], "Bader_charge": 2.2}, "furthest_move_of_a_host_atom": "O, by 0.26 Å"}}, "from_the_last_filled_level_to_the_first_empty_one_on_the_k-mesh_deep_in_A_deep_in_B_and_at_the_lowest_place_eV": {"about": "The charged sheet bends the bands across this cell, which can narrow these by 1 eV or more, and in a squat cell its images can widen them. So they're neither the crystal's gap nor a lone defect's level.", "r²SCAN+rVV10": [4.19, 4.19, 4.24], "HSE06": [5.25, 5.25, 5.3], "with_the_walls_and_no_defect": {"r²SCAN+rVV10": 4.6, "HSE06": 5.72}}, "structure_in_r²SCAN+rVV10": {"about": "The atoms within 3.9 Å of the defect at the lowest of the wall's places, in Å from it.", "atoms": ["Sm 0.000 0.000 0.000", "O 0.731 -0.794 -1.921", "O -1.336 -1.440 1.132", "O 0.734 1.956 -0.983", "O 1.302 -1.584 1.145", "O -2.088 0.578 -0.916", "O 1.309 1.219 1.532", "O -1.328 1.325 1.496", "O -1.799 -2.018 -1.673", "O 3.158 0.541 -0.906", "Zr 2.537 2.351 0.068", "Zr -2.550 2.347 0.064", "Zr 2.530 -0.278 2.404", "O 0.568 -3.340 -0.894", "Zr -2.553 -0.276 2.402", "Hf -0.022 -2.597 2.417", "O 0.664 -0.819 3.423", "Hf -0.001 2.687 2.380", "Zr -2.530 -0.286 -2.659", "Hf 0.032 -2.551 -2.692", "Zr 2.585 -0.305 -2.671", "Hf 0.028 2.705 -2.670", "Zr 2.513 -2.904 0.064", "Zr -2.526 -2.900 0.068"]}, "run_times": ["r²SCAN+rVV10 relaxation of the unit cell in our DFT code, with starts or steps proposed by the learned potential PET-MAD, and its Berry phases (12 atoms): 55 s on 8 vCPUs (AMD EPYC).", "r²SCAN+rVV10 relaxations and elastic bands of a clean wall in our DFT code, with starts or steps proposed by the learned potential PET-MAD (84 atoms): 2,424 s on 8 vCPUs (AMD EPYC).", "r²SCAN+rVV10 single points in our DFT code, with a search for lower electronic states (84 atoms): 437 s on 8 vCPUs (AMD EPYC).", "r²SCAN+rVV10 relaxations and elastic bands of the clean wall in the defect's cell, in our DFT code, with starts or steps proposed by the learned potential PET-MAD (168 atoms): 2,375 s on 16 vCPUs (AMD EPYC).", "r²SCAN+rVV10 relaxations of the defect with the wall at one place, in our DFT code, with starts or steps proposed by the learned potential PET-MAD, 6 runs (168 atoms): 216 to 508 s each on 16 vCPUs (AMD EPYC, Intel Xeon).", "r²SCAN+rVV10 relaxations in our DFT code, where the defect's forms at the wall's places differed, from each other's: 5 s on 16 vCPUs (Intel Xeon).", "a search by the learned potential PET-MAD for forms of the defect with one anion moved far, and r²SCAN+rVV10 relaxations in our DFT code of any low ones, 6 runs: 82 to 151 s each on 16 vCPUs (Intel Xeon).", "r²SCAN+rVV10 elastic bands of one step of the wall, in our DFT code, with starts or steps proposed by the learned potential PET-MAD, 3 runs (168 atoms): 996 to 2,962 s each on 16 vCPUs (AMD EPYC, Intel Xeon).", "r²SCAN+rVV10 single points in our DFT code, with a search for lower electronic states, 2 runs (168 atoms): 890 to 1,380 s each on 16 vCPUs (AMD EPYC).", "r²SCAN relaxation of the unit cell in our DFT code, with starts or steps proposed by the learned potential PET-MAD, and its Berry phases (12 atoms): 61 s on 8 vCPUs (AMD EPYC).", "r²SCAN single points in our DFT code, with a search for lower electronic states, 2 runs (168 atoms): 510 to 1,545 s each on 16 vCPUs (AMD EPYC).", "PBEsol relaxation of the unit cell in our DFT code, with starts or steps proposed by the learned potential PET-MAD, and its Berry phases (12 atoms): 62 s on 8 vCPUs (AMD EPYC).", "PBEsol single points in our DFT code, with a search for lower electronic states, 2 runs (168 atoms): 117 to 659 s each on 16 vCPUs (AMD EPYC).", "LDA relaxation of the unit cell in our DFT code, with starts or steps proposed by the learned potential PET-MAD, and its Berry phases (12 atoms): 55 s on 8 vCPUs (AMD EPYC).", "LDA single points in our DFT code, with a search for lower electronic states, 2 runs (168 atoms): 130 to 657 s each on 16 vCPUs (AMD EPYC, Intel Xeon).", "HSE06 relaxation of the unit cell in our DFT code, with starts or steps proposed by the learned potential PET-MAD (12 atoms): 60 s on 8 vCPUs (AMD EPYC).", "HSE06 single points in our DFT code, with a search for lower electronic states (168 atoms): 93 s on one H200.", "HSE06 single points in our DFT code, with a search for lower electronic states (168 atoms): 8,754 s on 16 vCPUs (Intel Xeon)."]}